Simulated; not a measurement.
{"formula": "Li4CaP2", "space_group": "R-3m", "property": "effective masses", "method": {"name": "r²SCAN without spin–orbit coupling or phonons, as the bare bands' conductivity masses, averaged over each edge's carriers at 300 K", "program": "The DFT code and BoltzTraP2 26.3.1", "known_error": "In our tests against HSE06 with spin–orbit coupling, r²SCAN's mean masses were 8% off for the electrons of 12 semiconductors and 13% off for the holes of nine, which were mostly too light."}, "notes": ["A carrier's mass is the harmonic mean over directions.", "The distance to the next band is the least at one k-point, among the states within 0.1 eV of the edge.", "Coordinates of k are in the reciprocal axes of the conventional cell.", "The remaining notes are on the crystal's structure and ground state.", "The gap in r²SCAN is typically 20 to 30% too narrow, by our tests."], "values": {"electron_mass_mₑ": 0.47, "electron_masses_by_direction_mₑ": {"in the ab plane": 0.6, "along c": 0.33}, "electron_density_of_states_mass_mₑ": 1.5, "effective_density_of_conduction_states_at_300_K_per_cm3": 4.6e+19, "conduction_bottom_at": "zone-boundary point k = (0, 0.5, 1)", "distance_to_the_next_conduction_band_eV": 1.09, "hole_mass_mₑ": 0.57, "hole_masses_by_direction_mₑ": {"in the ab plane": 0.43, "along c": 1.8}, "hole_density_of_states_mass_mₑ": 1.2, "effective_density_of_valence_states_at_300_K_per_cm3": 3.4e+19, "valence_top_at": "Γ", "distance_to_the_next_valence_band_eV": 0.0}, "structure": {"cell": {"a": 4.219, "c": 22.563}, "sites": [["Li", "6c", 0, 0, 0.1368], ["Li", "6c", 0, 0, 0.4236], ["Ca", "3a", 0, 0, 0], ["P", "6c", 0, 0, 0.2498]], "relaxed_in": "r²SCAN", "starting_structure": "a calculated one, made by putting other elements into a structure from the Materials Project or the Crystallography Open Database and relaxing it with the learned potential PET-OMat"}, "ground_state": {"method": "r²SCAN", "program": "dft", "energy_above_hull_meV_per_atom": 4, "magnetic_order": "none"}, "notes_on_the_results": {"notes": ["Two bands meet at the valence top, to within 5 meV."]}, "run_times": {"this_property": ["r²SCAN single point with band energies, 4 runs (7 atoms, 100 k-points): from 6 s (bands at 58 k-points) to 9 s (bands at 234 k-points) on 4 vCPUs (Intel Xeon), summing to 32 s.", "r²SCAN single point with band energies, 2 runs (7 atoms, 100 k-points, bands at 320 k-points): 4 s each on 16 vCPUs (AMD EPYC).", "BoltzTraP2, band interpolation and Boltzmann transport (7 atoms, 4 bands, 738 irreducible k-points): 40 s on 4 vCPUs (AMD EPYC).", "Together these used 6.9 vCPU-minutes."]}}